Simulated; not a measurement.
{"formula": "RbTlZn2Br6", "space_group": "C2/c", "property": "relaxed structure and formation energy", "method": {"name": "r²SCAN+rVV10", "program": "our DFT code"}, "notes": ["The values with spin–orbit coupling rest on a further run, with no atom moved. All the others leave it out. In our tests on six compounds, our DFT code and VASP differed by 0.01 eV per atom on average in the coupling's effect on the formation energy.", "The hull is built from a list of measured and predicted phases of these elements, in the same method. Most of those were relaxed by a learned potential and then loosely by DFT, which in a few left the potential's cell as it was.", "Without spin–orbit coupling, which lowers free atoms of Tl, Pb, Bi and Po, the cohesive energy is too high.", "A label such as Br1 counts that element's sites, in the structure's order.", "The formation energy is relative to bcc Rb, hcp Tl, hcp Zn and solid Br₂.", "Our list of phases has no other structure of this formula, so none was compared.", "Without spin–orbit coupling, the gap in r²SCAN+rVV10 of a halide of Tl or Pb is typically about 10% too narrow.", "With spin–orbit coupling a gap in r²SCAN+rVV10 is usually too narrow, so it needn't be nearer the real one than the gap without."], "caution": "Some of these results are doubtful; see the notes after them.", "structure": {"cell": {"a": 10.654, "b": 14.321, "c": 9.207, "beta": 88.78}, "sites": [["Rb", "4e", 0, 0.1128, 0.25], ["Tl", "4e", 0, 0.5305, 0.25], ["Zn", "8f", 0.1847, 0.3438, 0.4665], ["Br", "8f", 0.0357, 0.341, 0.0513], ["Br", "8f", 0.2082, 0.0126, 0.5225], ["Br", "8f", 0.2167, 0.2646, 0.7057]], "relaxed_in": "r²SCAN+rVV10", "before_relaxation": {"source": "a calculated one from the Alexandria database", "space_group": "C2/c", "cell": {"a": 10.611, "b": 15.262, "c": 10.665, "beta": 104.73}, "sites": [["Rb", "4e", 0, 0.0724, 0.25], ["Tl", "4e", 0, 0.5893, 0.25], ["Zn", "8f", 0.1647, 0.3571, 0.331], ["Br", "8f", 0.0397, 0.3791, 0.0946], ["Br", "8f", 0.2055, 0.0172, 0.586], ["Br", "8f", 0.2403, 0.2838, 0.674]]}}, "values": {"formation_energy_eV_per_atom": -1.173, "energy_above_hull_meV_per_atom": 51, "cohesive_energy_eV_per_atom": 2.72, "band_gap_eV": 4.13, "gap_is_direct": false, "least_direct_gap_eV": 4.28, "density_g_per_cm3": 4.26, "volume_Å3_per_atom": 35.11, "magnetic_order": "none", "formation_energy_with_spin_orbit_eV_per_atom": -1.153, "band_gap_with_spin_orbit_eV": 3.83, "least_direct_gap_with_spin_orbit_eV": 3.96, "dimensions_of_bonding": 3, "is_polar": false, "nearest_neighbours_Å": {"Zn–Br": 2.35, "Tl–Br": 3.29, "Rb–Br": 3.51}, "neighbours": {"Rb": "8 Br at 3.51 to 3.76 Å", "Tl": "8 Br at 3.29 to 3.84 Å and 2 Zn at 3.70 Å [2 more Br at 3.96 Å]", "Zn": "4 Br at 2.35 to 2.51 Å [ZnBr₄ tetrahedron, angles 102 to 120°]", "Br1": "1 Zn at 2.36 Å, 2 Tl at 3.29 and 3.36 Å and 1 Rb at 3.76 Å", "Br2": "1 Zn at 2.35 Å, 2 Rb at 3.51 and 3.68 Å and 1 Tl at 3.84 Å", "Br3": "2 Zn at 2.44 and 2.51 Å (77° apart), 1 Rb at 3.52 Å and 1 Tl at 3.75 Å"}, "shortest_distances_of_other_pairs_Å": {"Zn–Zn": 3.09}, "lowest_mixture_of_other_formulas": [{"formula": "RbTl2ZnBr5", "space_group": "I4/mcm", "share_of_atoms": 0.45, "formation_energy_eV_per_atom": -1.244, "structure_is_from": "Alexandria"}, {"formula": "ZnBr2", "space_group": "I4_1/acd", "share_of_atoms": 0.375, "formation_energy_eV_per_atom": -1.011, "structure_is_from": "the Materials Project"}, {"formula": "Rb2ZnBr4", "space_group": "P2_1/m", "share_of_atoms": 0.175, "formation_energy_eV_per_atom": -1.627, "structure_is_by_analogy": true}], "energy_above_that_mixture_meV_per_atom": 51}, "notes_on_the_results": {"notes": ["DFT reaches this structure both by itself and after a learned potential has taken the relaxation's first steps. No distortion of lower symmetry was looked for, except any that an order of spins or orbitals brings, so the crystal may be unstable against one.", "The crystal's relaxation moved far from the starting structure.", "Through its 8 Br, Tl shares edges with 2 Tl and 4 Zn, and corners with 2 Zn. Through its 4 Br, Zn shares edges with 2 Tl and 1 Zn, and a corner with 1 Tl. That count leaves out Rb.", "No moments survive from a start with parallel spins.", "The band gap is indirect, from a point near k = (0.06, 0, −0.46) to a point near k = (0.38, 0, −0.05). The least direct gap lies at a point near k = (0.24, 0, −0.32). Here k is in the reciprocal axes of the conventional cell."], "on_the_method": {"known_error": "On compounds with a large volume per atom in our tests, it missed measured formation enthalpies by 0.06 eV per atom and volumes by 1.7% on average. Its competing phases and elements may have used any of our builds. Put on one zero, their energies agreed within 0.13 meV per atom in nine of ten, but about one magnetic run in fifty ended in another state."}}, "run_times": {"relaxation_and_ground_state": ["The learned potential PET-MAD, first guess at the structure, which DFT may not use (20 atoms): 11 s on 4 vCPUs (AMD EPYC).", "Our DFT code, r²SCAN+rVV10 single point, 2 runs (20 atoms, 16 k-points, spin-polarised): 14 to 45 s each on 16 vCPUs (Intel Xeon).", "Our DFT code, r²SCAN+rVV10 single point (20 atoms, 12 k-points): 12 s on 4 vCPUs (Intel Xeon).", "Our DFT code, r²SCAN+rVV10 relaxation, 6 runs (20 atoms): from 4 s (16 k-points, 2 steps) to 78 s (16 k-points, 19 steps) on 16 vCPUs, summing to 2.3 min.", "Our DFT code, r²SCAN+rVV10 single point with band energies, 3 runs (20 atoms, 16 k-points): from 10 s (bands at 57 k-points) to 25 s (bands at 33 k-points) on 16 vCPUs, summing to 51 s.", "Our DFT code, r²SCAN+rVV10+SOC single point with band energies, 2 runs (20 atoms, 12 k-points): 17 s (bands at 13 k-points) and 21 s (with a search for the band edges over many further k-points) on 16 vCPUs (Intel Xeon).", "Together these used 78 vCPU-minutes."]}}